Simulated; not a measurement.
{"formula": "TlSrCrCl6", "space_group": "P-31c", "property": "electric field gradients and quadrupole couplings", "method": {"name": "r²SCAN+U+rVV10 (U = 1 eV on Cr)", "program": "dft", "known_error": "In our tests on 74 crystals, none a known magnet or with a U, 83 quadrupole couplings lay typically 10% from the measured ones, but small ones can be far off, and in four salts with nearly degenerate d orbitals Fe's Mössbauer splittings were mostly 1.6 to 3 times too large."}, "notes": ["The gradients are for atoms at rest. Vzz is the tensor's principal value of largest size. A coupling is the size of eQVzz/h, for the isotope's tabulated quadrupole moment Q (Stone, IAEA, INDC(NDS)-0833, 2021).", "Spin–orbit coupling is left out, which can move the gradients at and beside Tl. In our tests it moved some heavy elements' by next to nothing, and Bi's in Bi₂Se₃ by over half.", "We haven't compared a gradient at Tl with measurement, so the known error doesn't cover it.", "The gradients are those of the magnetic state, whose order, uneven filling of the orbitals or slight distortion can give a site a gradient or an asymmetry that the structure's symmetry forbids. Where it makes a site's atoms differ, the largest is given. An NQR line leaves out the hyperfine field of that order, which would split it.", "The remaining notes are on the crystal's structure and ground state.", "In our tests on five chlorides and bromides, the gap in r²SCAN with a U was up to 1.5 eV too narrow.", "r²SCAN+U+rVV10 can choose the wrong magnetic order, or give one to a crystal that really has none."], "caution": "The crystal's structure or ground state is in some doubt; see the notes after the results.", "values": {"sites": {"Tl": {"Vzz_1e21_V_per_m2": 0.46, "asymmetry": 0.0}, "Sr": {"Vzz_1e21_V_per_m2": 4.56, "asymmetry": 0.0, "isotope": "87Sr", "quadrupole_coupling_size_MHz": 33.6, "highest_NQR_line_MHz": 5.6}, "Cr": {"Vzz_1e21_V_per_m2": -0.144, "asymmetry": 0.03, "isotope": "53Cr", "quadrupole_coupling_size_MHz": 0.521, "highest_NQR_line_MHz": 0.26}, "Cl": {"Vzz_1e21_V_per_m2": 11.5, "asymmetry": 0.37, "Vzz_axis": "towards a neighbouring Cr", "isotope": "35Cl", "quadrupole_coupling_size_MHz": 22.8, "highest_NQR_line_MHz": 11.7}}}, "structure": {"cell": {"a": 7.02, "c": 12.345}, "sites": [["Tl", "2b", 0, 0, 0], ["Sr", "2c", "1/3", "2/3", 0.25], ["Cr", "2d", "2/3", "1/3", 0.25], ["Cl", "12i", 0.0552, 0.3983, 0.6376]], "relaxed_in": "r²SCAN+U+rVV10 (U = 1 eV on Cr)", "starting_structure": "a calculated one from the Alexandria database"}, "ground_state": {"method": "r²SCAN+U+rVV10", "program": "dft", "energy_above_hull_meV_per_atom": 77, "magnetic_order": "antiferromagnetic", "kind_of_order_is_decided_in_this_method": false}, "notes_on_the_results": {"notes": ["By Löwdin's projections, Cl's p orbital along the axis of Vzz holds 1.70 electrons, and the two across it 1.88 each on average. These counts move charge from anions to cations, so they compare only between sites with like neighbours, and to about 0.03 electron. In our tests an imbalance of under 0.2 electron followed the gradient poorly.", "The remaining notes are on the crystal's structure and ground state.", "The magnetic order is undecided, since the lowest states are too close to rank with confidence. The spins lie 7.0 Å or more apart and hardly couple, so they would be paramagnetic at all but the lowest temperatures."]}, "run_times": {"this_property": ["r²SCAN+U+rVV10 single point with electric field gradients (36 atoms, 54 k-points, spin-polarised): 78 s on 16 vCPUs (Intel Xeon).", "r²SCAN+U+rVV10 single point (36 atoms, 54 k-points, spin-polarised): 2.0 min on 16 vCPUs (Intel Xeon).", "Together these used 53 vCPU-minutes."]}}